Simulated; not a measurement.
{"formula": "LaIrPtSn2", "space_group": "P4/nmm", "property": "Mössbauer parameters", "of": {"nucleus": "119Sn"}, "method": {"name": "r²SCAN", "program": "dft", "known_error": "In our tests its isomer shifts missed 27 measured ones by 0.12 mm/s on average, and its splittings were typically a quarter off, and too large for tin(II)."}, "notes": ["The parameters are for atoms at rest. Velocities are for the γ ray of 23.87 keV. The splitting has the sign of eQVzz, for the excited level's tabulated quadrupole moment Q of −132 mb (Stone, IAEA, INDC(NDS)-0833, 2021). A site's number counts its element's sites in the structure's order.", "The isomer shift is against CaSnO₃ or SnO₂, from the density at the nucleus by a straight line that is fitted to the measured shifts of 27 sites. How well it ranks similar crystals hasn't been tested.", "Spin–orbit coupling is left out, which can move the gradients at and beside Ir, Pt and Sn. In our tests it moved some heavy elements' by next to nothing, and Bi's in Bi₂Se₃ by over half."], "caution": "The crystal's structure or ground state is in some doubt; see the notes after the results.", "structure": {"origin_choice": 2, "cell": {"a": 4.617, "c": 10.533}, "sites": [["La", "2c", 0.25, 0.25, 0.2504], ["Ir", "2c", 0.25, 0.25, 0.6273], ["Pt", "2a", 0.75, 0.25, 0], ["Sn", "2b", 0.75, 0.25, 0.5], ["Sn", "2c", 0.25, 0.25, 0.8714]], "relaxed_in": "r²SCAN", "starting_structure": "a calculated one from the Open Quantum Materials Database"}, "values": {"sites": {"Sn1": {"isomer_shift_mm_per_s": 1.56, "quadrupole_splitting_mm_per_s": 0.52, "Vzz_1e21_V_per_m2": -6.27, "asymmetry": 0, "Vzz_axis": "along c"}, "Sn2": {"isomer_shift_mm_per_s": 1.58, "quadrupole_splitting_mm_per_s": 0.53, "Vzz_1e21_V_per_m2": -6.42, "asymmetry": 0, "Vzz_axis": "along c (towards a neighbouring Ir)"}}, "mean_isomer_shift_mm_per_s": 1.57}, "ground_state": {"method": "r²SCAN", "program": "dft", "energy_above_hull_meV_per_atom": 23, "magnetic_order": "none"}, "notes_on_the_results": {"notes": ["By Löwdin's projections, Sn1's valence shell holds 1.34 s and 2.74 p electrons, of which the p orbital along the axis of Vzz holds 1.00 electrons, and the two across it 0.87 each on average; Sn2's valence shell holds 1.39 s and 2.84 p electrons, of which the p orbital along the axis of Vzz holds 0.94 electrons, and the two across it 0.95 each on average. These counts move charge from anions to cations, so they compare only between sites with like neighbours, and to about 0.03 electron. In our tests an imbalance of under 0.2 electron followed the gradient poorly. In a few test crystals an s electron was worth about +3.6 mm/s of shift, and a p electron −0.4.", "The remaining notes are on the crystal's structure and ground state.", "The crystal lies 23 meV per atom above another structure of this formula, one from our own calculations in space group P4/nmm too but with its atoms arranged differently."]}, "run_times": {"this_property": ["r²SCAN single point with electric field gradients (10 atoms, 1,800 k-points): 24 s on 16 vCPUs (AMD EPYC).", "r²SCAN single point with electric field gradients (10 atoms, 784 k-points): 37 s on 4 vCPUs (AMD EPYC).", "r²SCAN single point (10 atoms, 384 k-points): 28 s on 4 vCPUs (AMD EPYC).", "Together these used 11 vCPU-minutes."]}}